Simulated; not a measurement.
{"formula": "Sc2O2Se", "space_group": "P6_3/mmc", "property": "large polarons", "method": {"name": "r²SCAN, by Fröhlich's model and Feynman's solution of it, from the band masses, the Born charges and the vibrations at Γ", "program": "dft", "known_error": "In our tests on six simple semiconductors and halides, the electrons' coupling lay within 20% of the value that follows from measurements in five (listed by Devreese, arXiv:cond-mat/0004497) and was half of it in CuCl (whose measured phonon we took from memory), and holes, edges of d or f bands and compounds of Pb, Bi or Po weren't tested."}, "notes": ["Spin–orbit coupling is left out. Where an edge is made of the levels of Se, other than s levels, it can change that carrier's mass severalfold, and the other values change with the mass.", "Masses are in electron masses, at the polar phonons' energy from each band edge, and α is the Fröhlich coupling. The model leaves out short-range forces, which can trap a carrier whatever its α.", "The remaining notes are on the crystal's structure and ground state.", "The gap in r²SCAN is typically 20 to 30% too narrow, by our tests."], "caution": "Some of these results are doubtful; see the notes after them.", "values": {"electron_frohlich_coupling": 1.3, "electron_polaron_binding_meV": 83, "electron_polaron_mass_m_e": 1.0, "hole_frohlich_coupling": 1.31, "hole_polaron_binding_meV": 84, "hole_polaron_mass_m_e": 1.1, "mean_longitudinal_polar_phonon_meV": 63}, "structure": {"cell": {"a": 3.581, "c": 12.879}, "sites": [["Sc", "4f", "1/3", "2/3", 0.1022], ["O", "4f", "1/3", "2/3", 0.5633], ["Se", "2b", 0, 0, 0.25]], "relaxed_in": "r²SCAN", "starting_structure": "a calculated one, made by putting other elements into a structure from the Materials Project or the Crystallography Open Database and relaxing it with the learned potential PET-OMat"}, "ground_state": {"method": "r²SCAN", "program": "dft", "energy_above_hull_meV_per_atom": 0, "magnetic_order": "none"}, "notes_on_the_results": {"notes": ["ε∞ is 6.43 and ε₀ is 17.4, and 1/ε∞ − 1/ε₀, as a mean over directions, is 0.0975. The longitudinal polar modes that screen most lie between 31 and 76 meV.", "Electrons, at K: the conductivity mass is 0.78, and α uses ⟨√m⟩² = 0.79. Summed over the polar modes, α is 1.30, and with a mean phonon of 63 meV the length √(ħ/2mω) is 8.7 Å. The polaron is bound by 83.2 meV, and its mass is 1.0.", "Holes, at Γ: the conductivity mass is 0.80, and α uses ⟨√m⟩² = 0.79, over 2 bands. Summed over the polar modes, α is 1.31, and with a mean phonon of 63 meV the length √(ħ/2mω) is 8.8 Å. The polaron is bound by 83.6 meV, and its mass is 1.1. With the band's anisotropy, the coupling is taken to add to the polaron's mass as α = 1.49 would in a round band. By direction and band, the masses run from about 0.26 to 3.3 or more, so one mass stands for them only roughly.", "With so narrow a calculated gap, ε∞ and a light band's mass can be far off, and the polarons' values with them."]}, "run_times": {"this_property": ["r²SCAN DFPT Γ-point phonons, permittivity and Born charges with their ground state (10 atoms, 192 k-points, further k-points of its own for the field's response): 33 s on 16 vCPUs (AMD EPYC).", "r²SCAN single point with band energies, 3 runs (10 atoms, 98 k-points): from 5 s (bands at 1 k-point) to 10 s (bands at 42 k-points) on 4 vCPUs (AMD EPYC), summing to 24 s.", "Together these used 10 vCPU-minutes."]}}